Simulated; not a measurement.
{"formula": "Sc4Hf3ZrN8", "space_group": "R-3m", "property": "orbital make-up of the electronic states", "method": {"name": "r²SCAN, with Löwdin's projections of the states", "program": "our DFT code", "known_error": "In our tests on 61 crystals, our DFT code and VASP agreed within 0.05 eV on a centre and 1 point on a share nine times in ten, but another choice of orbitals often changes a share by 10 to 60% of itself, and typically moves a centre by 0.1 eV, or by 0.3 for an early metal's d and 0.7 for a metal's p."}, "notes": ["Our DFT code projects the states on free atoms' orbitals, made orthogonal by Löwdin's method, and our own script averages over energy, so counts and shares are approximate.", "A shell's centre is the mean energy of the middle 80% of its filled states, over all its element's atoms, and its marks are the means around their 10% and 90% points. Its count includes its share of the bonds, so a formally empty shell has one too.", "What a shell has below the lowest energy that is counted, as in the 2s bands of N, O and F, is left out, so its count can be short.", "Energies are from the Fermi level, and states are counted down to −12 eV. A shell may have gaps between its marks, so its centre is a mean and needn't be a level. Weight in a distant band can pull a mark far out, and the centre too.", "Densities of states are of both spins, and are converged to about 5%, except beside narrow peaks and in dips. Those at the Fermi level are averaged over about 0.1 eV, so beside a steep edge they take in its tail.", "The rest of the states lies in shells that aren't named, such as most elements' outer s, or in no orbital, as between the atoms. Most metals' empty p shells aren't projected on, so their neighbours' counts and shares take in part of that weight.", "The d shell of Sc is wide enough to take in part of the neighbours' states, so its weight in the filled states and at the Fermi level can be too high.", "These states are calculated without spin–orbit coupling, which would split Hf 5d."], "values": {"filled_shells": {"Sc 3d": {"electrons_per_atom": 1.5, "centre_eV": -4.09, "lower_mark_eV": -6.3, "upper_mark_eV": -0.6}, "Hf 5d": {"electrons_per_atom": 2.2, "centre_eV": -4.81, "lower_mark_eV": -6.8, "upper_mark_eV": -0.9}, "Zr 4d": {"electrons_per_atom": 2.3, "centre_eV": -4.51, "lower_mark_eV": -6.7, "upper_mark_eV": -0.6}, "N 2p": {"electrons_per_atom": 4.2, "centre_eV": -4.96, "lower_mark_eV": -6.6, "upper_mark_eV": -3.6}}, "states_at_the_fermi_level_per_eV_per_atom": 0.23, "mean_states_per_eV_per_atom_in_ranges_from_the_fermi_level": {"−1.5 to 0 eV": 0.14, "−0.3 to 0 eV": 0.22, "0 to 0.3 eV": 0.24, "0 to 1.5 eV": 0.32}, "shares_at_the_fermi_level_percent": {"Sc 3d": 34, "Hf 5d": 31, "N 2p": 18, "Zr 4d": 14, "the rest": 3}, "states_at_the_fermi_level_per_eV_per_atom_of_its_element": {"Sc 3d": 0.31, "Hf 5d": 0.37, "Zr 4d": 0.5, "N 2p": 0.081}}, "structure": {"cell": {"a": 6.388, "c": 15.654}, "sites": [["Sc", "3a", 0, 0, 0], ["Sc", "9e", 0.5, 0, 0], ["Hf", "9d", 0.5, 0, 0.5], ["Zr", "3b", 0, 0, 0.5], ["N", "6c", 0, 0, 0.2483], ["N", "18h", 0.1651, 0.8349, 0.0844]], "relaxed_in": "r²SCAN", "starting_structure": "a calculated one from the Alexandria database"}, "ground_state": {"method": "r²SCAN", "program": "our DFT code", "energy_above_hull_meV_per_atom": 9, "magnetic_order": "none"}, "notes_on_the_results": {"notes": ["Within 1.5 eV of the Fermi level the density of states, per eV and atom and averaged over about 0.1 eV, is highest (0.41) at +1.40 eV. Within 1.5 eV of the Fermi level it is lowest (0.072) at the lower end of that range."]}, "run_times": {"this_property": ["Our DFT code, r²SCAN single point with density of states (16 atoms, 7×7×7 k-mesh, 13×13×13 k-mesh for the density of states): 26 s on 16 vCPUs (AMD EPYC)."]}}